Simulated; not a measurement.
{"subject": "A step of wet etching: the Ge–H bond of Ge(OH)₃–H, attacked in water by F⁻, with 3 further water molecules", "context": "The molecule can be a dissolved product of etching. The etchant is met in ammonium fluoride and buffered HF. Clusters and etchants are crossed systematically, so this needn't be a workable etch, and one step's rate isn't a film's etch rate.", "cluster_smiles": "[OH][Ge:1]([OH])([OH])[H:2]", "etchant_smiles": "[F-:3]", "numbered_atoms": "1 is the centre, 2 leaves it, and 3 or an atom like it attacks. Protons on N, O, S and halogens are free to move, so the names are of the starting forms.", "total_charge": -1, "method": {"search": "A learned potential (OrbMol-v2), with a correction for the solvent that we fitted to DFT, searched at random for the complexes, intermediates and saddles, with protons passing directly or by way of the other molecules. It kept only paths on which the named etchant breaks the named bond, though a water may bind the centre too, and which leave the cluster's other bonds whole. So an attack by another of the molecules, on another bond or on a capping group may be faster. Most of that search ran on a quicker network that we taught to copy the potential, which then refined the lowest. All structures are closed shells, so no path by way of radicals, or of the solid's own electrons and holes, was searched.", "structures_and_vibrations": "B3LYP-D4 in PySCF, in a C-PCM continuum of water with SMD's radii (but at least 2 Å for metals), then converged the lowest candidates, followed each saddle downhill to both its ends by relaxations in short steps, and gave the vibrations, by differences of its forces. Its basis is def2-SVP on H to F, and def2-TZVP on heavier atoms without the main groups' f functions, with diffuse functions on N, chalcogens and halogens. Every structure, vibration and energy here is from DFT or beyond. ", "energies": "Final energies are single points by PySCF, in the def2-TZVPD basis with density fitting, in SMD's continuum of water at 25 °C, with SMD18's radii for Br and I and at least 2 Å for each metal. Elements past Kr have def2's scalar-relativistic core potentials, and there is no other relativity, no spin–orbit coupling and no counterpoise correction. The second continuum is C-PCM, with 1.2 times the van der Waals radii (1.32 Å for H, and at least 2.4 Å for metals) and no surface tensions. The values in a vacuum are on the same structures. There most ions with two or more negative charges don't bind their last electrons, which only the basis holds in. CCSD(T) is a composite estimate of its basis limit in a vacuum, with ωB97M-V's solvation energy added: Hartree–Fock in quadruple zeta, MP2's correlation extrapolated from triple and quadruple zeta (both by PySCF), and Psi4's DLPNO-CCSD(T) less its local MP2 in triple zeta, with its normal cut-offs, but for a tight one on pairs and looser ones on triples. The bases are jun-cc-pV(n+d)Z for H, B to F and Al to Cl, cc-pwCVnZ for the d block, and aug-cc-pwCVnZ less its highest diffuse shell for the heavier p block, with core potentials from Cu on. The d block's outer cores and the heavier p block's d shells are correlated, and other cores are frozen. On 14 small reactions of ours, the local approximation was 0.014 eV (0.6% of their mean size) from canonical CCSD(T) on average, and at most 0.04 eV (3%), and bound every complex a little too weakly. ωB97M-V was repeated in def2-QZVPPD, as a check of the basis. Psi4 repeated ωB97M-V as a second code, with PCMSolver's IEF-PCM on the same spheres, in the median of five tilings. It began from PySCF's orbitals in a small basis, and took from PySCF SMD's surface tensions and any core potentials' integrals.", "charges_and_bond_orders": "Charges, Wiberg's bond orders (both in intrinsic atomic orbitals) and frontier levels are ωB97M-V's in SMD. Atoms are numbered by their lines in that point's own structure, and angles are in degrees.", "free_energies": "A free energy adds to each method's energy the zero-point and thermal terms of a rigid rotor and harmonic oscillator, with Grimme's free-rotor entropy for soft modes, at 1 mol/L. Each state is the lowest arrangement that was found for it, with no symmetry number or entropy of conformers, so values are for one bond. Changes of conformer and of hydrogen bonds, the moves of protons away from an intermediate's centre or within the reactants' and products' complexes, and a metal's uptake of water are all taken to be fast.", "barriers_and_rates": "The barrier is the largest rise in free energy along the path, from the separate reactants, their complex, or any intermediate that is reached before that rise's top. B3LYP-D4, with estimated thermal terms, judges which minima off the path are so reached. But where such a minimum seemed deep enough to raise the barrier, and its way in lay within about 30 kJ/mol of that top, ωB97M-V at 25 °C settles it for all methods. Every method's barrier is along the path that is lowest by ωB97M-V, which needn't be its own lowest. Rates are Eyring's, with no tunnelling or recrossing. The continuum is that of pure water at 25 °C at every temperature, which is a rough stand-in for a hot or concentrated bath, and its own entropy is counted in the energy. Bringing molecules together costs a gas's entropy here, so a barrier from the separate reactants probably grows too fast with temperature, by roughly 15 kJ/mol in 100 K, and these rates give no reliable activation energy."}, "known_errors": "These calculations missed their check against measurements, in every method. On 31 measured rates of molecules in water, ωB97M-V's barriers are 13 kJ/mol (17%) off on average, which is over a hundredfold in rate. It orders 49 of 53 clearly different pairs of molecules' rates rightly, but its differences are about as far off as the measured ones are large. Against 19 etch rates of Si, Ge and their compounds, each taken as one site's barrier, it's 27 kJ/mol (30%) off, and orders only 16 of 21 clear pairs rightly, so it doesn't predict selectivities. Its 22 activation energies are 30 kJ/mol (51%) too low on average. No molecule tested an oxidation, fluoride's attack on Si, or any bond of Si or Ge but Si–O, and nothing tested HfO₂, ZrO₂, a low-k film or any III–V compound but AlN. For bonds of Ge, ωB97M-V rightly makes SiGe slower than Si in TMAH, but with a barrier 40 kJ/mol (46%) too high. That of Ge in H₂O₂ is 57 (83%) too high, which wrongly makes it slower than Si there, though it really etches far faster. In our own tests, three new searches in place of the one, with an earlier and less thorough way of following them up, moved 102 barriers by 4 kJ/mol (6%) on average, 13 of them by over 10, and by at most 26. Converging and vibrating the structures again in a triple-zeta basis on every atom moved 21 smaller cases' barriers by 1.2 kJ/mol (1.4%) on average, and by at most 4. The forces leave out the grid's response. Adding it, on a finer grid, moved 34 structures' free energies by 0.3 kJ/mol on average (0.4% of a typical barrier), and by at most 3.", "separate_reactants": {"about": "The zero of every level is the cluster alone at 1 mol/L, and the etchant together with its waters at 1 mol/L, each in the continuum.", "cluster": {"centre": "Ge2", "centre's_charge": 1.52, "centre's_neighbours": [{"atoms": "Ge2–H6", "group": "H, which leaves", "length_ang": 1.523, "bond_order": 0.88, "charge": -0.11}, {"atoms": "Ge2–O1", "group": "OH", "length_ang": 1.789, "bond_order": 0.76, "charge": -0.88, "hydrogen_bonds_accepted": 0, "angle_from_the_leaving_atom": 116}, {"atoms": "Ge2–O3", "group": "OH", "length_ang": 1.794, "bond_order": 0.77, "charge": -0.89, "hydrogen_bonds_accepted": 0, "angle_from_the_leaving_atom": 107}, {"atoms": "Ge2–O4", "group": "OH", "length_ang": 1.79, "bond_order": 0.76, "charge": -0.89, "hydrogen_bonds_accepted": 0, "angle_from_the_leaving_atom": 115}], "highest_filled_eV": -11.353, "lowest_empty_eV": 0.874}, "etchant_with_its_waters": {"molecules": "F⁻ + 3 H₂O", "highest_filled_eV": -11.043, "imaginary_modes_counted_as_real_per_cm": ["44i"]}}, "mechanism": "associative: the centre takes a new group, and the bond breaks afterwards", "lowest_path_found": [{"point": "the reactants' complex", "molecules": "GeH₄O₃ + F⁻ + 3 H₂O", "free_energy_at_25_C_kJ_per_mol": {"ωB97M-V": 20.2, "PBE0-D3(BJ)": 15.1, "r²SCAN-D4": 9.7, "LC-ωPBE-D3(BJ)": 25.1, "CCSD(T)": 23.5, "ωB97M-V in C-PCM": 8.4}, "energy_without_thermal_terms_by_ωB97M-V_kJ_per_mol": -59.0, "centre": "Ge2", "centre's_charge": 1.46, "centre's_neighbours": [{"atoms": "Ge2–H5", "group": "H, which leaves", "length_ang": 1.521, "bond_order": 0.91, "charge": -0.1}, {"atoms": "Ge2–O1", "group": "OH", "length_ang": 1.795, "bond_order": 0.76, "charge": -0.91, "hydrogen_bonds_accepted": 0, "angle_from_the_leaving_atom": 109}, {"atoms": "Ge2–O3", "group": "OH", "length_ang": 1.792, "bond_order": 0.77, "charge": -0.92, "hydrogen_bonds_accepted": 0, "angle_from_the_leaving_atom": 109}, {"atoms": "Ge2–O4", "group": "OH", "length_ang": 1.786, "bond_order": 0.79, "charge": -0.92, "hydrogen_bonds_accepted": 0, "angle_from_the_leaving_atom": 111}]}, {"point": "saddle 1", "what": "Between the two ends of its descents, Ge2–F6 forms.", "unstable_mode_per_cm": "90i", "that_mode_mostly_changes": ["Ge2–F6"], "free_energy_at_25_C_kJ_per_mol": {"ωB97M-V": 31.3, "PBE0-D3(BJ)": 34.5, "r²SCAN-D4": 24.7, "LC-ωPBE-D3(BJ)": 40.0, "CCSD(T)": 38.5, "ωB97M-V in C-PCM": 21.6}, "energy_without_thermal_terms_by_ωB97M-V_kJ_per_mol": -41.1, "centre": "Ge2", "centre's_charge": 1.48, "centre's_neighbours": [{"atoms": "Ge2–H5", "group": "H, which leaves", "length_ang": 1.521, "bond_order": 0.87, "charge": -0.12}, {"atoms": "Ge2–O1", "group": "OH", "length_ang": 1.817, "bond_order": 0.71, "charge": -0.91, "hydrogen_bonds_accepted": 0, "angle_from_the_leaving_atom": 103}, {"atoms": "Ge2–O3", "group": "OH", "length_ang": 1.802, "bond_order": 0.73, "charge": -0.9, "hydrogen_bonds_accepted": 0, "angle_from_the_leaving_atom": 119}, {"atoms": "Ge2–O4", "group": "OH", "length_ang": 1.789, "bond_order": 0.76, "charge": -0.91, "hydrogen_bonds_accepted": 0, "angle_from_the_leaving_atom": 118}, {"atoms": "Ge2–F6", "group": "F", "length_ang": 2.503, "bond_order": 0.13, "charge": -0.69, "hydrogen_bonds_accepted": 2, "angle_from_the_leaving_atom": 77}]}, {"point": "intermediate 1", "what": "an adduct", "molecules": "GeH₄O₃F⁻ + 3 H₂O", "free_energy_at_25_C_kJ_per_mol": {"ωB97M-V": 27.5, "PBE0-D3(BJ)": 30.7, "r²SCAN-D4": 20.9, "LC-ωPBE-D3(BJ)": 37.5, "CCSD(T)": 39.0, "ωB97M-V in C-PCM": 11.2}, "energy_without_thermal_terms_by_ωB97M-V_kJ_per_mol": -49.8, "centre": "Ge2", "centre's_charge": 1.49, "centre's_neighbours": [{"atoms": "Ge2–H5", "group": "H, which leaves", "length_ang": 1.534, "bond_order": 0.85, "charge": -0.15}, {"atoms": "Ge2–O1", "group": "OH", "length_ang": 1.823, "bond_order": 0.69, "charge": -0.86, "hydrogen_bonds_accepted": 1, "angle_from_the_leaving_atom": 122}, {"atoms": "Ge2–O3", "group": "OH", "length_ang": 1.828, "bond_order": 0.68, "charge": -0.86, "hydrogen_bonds_accepted": 1, "angle_from_the_leaving_atom": 120}, {"atoms": "Ge2–O4", "group": "OH", "length_ang": 1.894, "bond_order": 0.57, "charge": -0.89, "hydrogen_bonds_accepted": 1, "angle_from_the_leaving_atom": 97}, {"atoms": "Ge2–F6", "group": "F", "length_ang": 1.945, "bond_order": 0.41, "charge": -0.7, "hydrogen_bonds_accepted": 0, "angle_from_the_leaving_atom": 89}]}, {"point": "saddle 2", "what": "Between the two ends of its descents, Ge2–H5 breaks.", "unstable_mode_per_cm": "297i", "that_mode_mostly_changes": ["Ge2–H5"], "free_energy_at_25_C_kJ_per_mol": {"ωB97M-V": 147.3, "PBE0-D3(BJ)": 136.0, "r²SCAN-D4": 124.0, "LC-ωPBE-D3(BJ)": 156.6, "CCSD(T)": 159.8, "ωB97M-V in C-PCM": 130.8}, "energy_without_thermal_terms_by_ωB97M-V_kJ_per_mol": 87.7, "centre": "Ge2", "centre's_charge": 1.78, "centre's_neighbours": [{"atoms": "Ge2–H5", "group": "H, which leaves", "length_ang": 2.847, "bond_order": 0.08, "charge": -0.46}, {"atoms": "Ge2–O1", "group": "OH", "length_ang": 1.765, "bond_order": 0.8, "charge": -0.89, "hydrogen_bonds_accepted": 0, "angle_from_the_leaving_atom": 82}, {"atoms": "Ge2–O3", "group": "OH", "length_ang": 1.765, "bond_order": 0.8, "charge": -0.89, "hydrogen_bonds_accepted": 0, "angle_from_the_leaving_atom": 81}, {"atoms": "Ge2–O4", "group": "OH", "length_ang": 1.765, "bond_order": 0.8, "charge": -0.89, "hydrogen_bonds_accepted": 0, "angle_from_the_leaving_atom": 81}, {"atoms": "Ge2–F6", "group": "F", "length_ang": 1.779, "bond_order": 0.58, "charge": -0.6, "hydrogen_bonds_accepted": 0, "angle_from_the_leaving_atom": 180}]}, {"point": "intermediate 2", "what": "an intermediate with the bond broken and a new group on the centre", "molecules": "GeH₃O₃F + H⁻ + 3 H₂O", "free_energy_at_25_C_kJ_per_mol": {"ωB97M-V": 136.9, "PBE0-D3(BJ)": 125.0, "r²SCAN-D4": 113.1, "LC-ωPBE-D3(BJ)": 143.9, "CCSD(T)": 145.7, "ωB97M-V in C-PCM": 121.5}, "energy_without_thermal_terms_by_ωB97M-V_kJ_per_mol": 77.9, "centre": "Ge2", "centre's_charge": 1.81, "centre's_neighbours": [{"atoms": "Ge2–H5", "group": "H, which leaves", "length_ang": 3.454, "bond_order": 0, "charge": -0.51}, {"atoms": "Ge2–O1", "group": "OH", "length_ang": 1.751, "bond_order": 0.85, "charge": -0.92, "hydrogen_bonds_accepted": 0, "angle_from_the_leaving_atom": 38}, {"atoms": "Ge2–O3", "group": "OH", "length_ang": 1.763, "bond_order": 0.81, "charge": -0.9, "hydrogen_bonds_accepted": 0, "angle_from_the_leaving_atom": 120}, {"atoms": "Ge2–O4", "group": "OH", "length_ang": 1.764, "bond_order": 0.8, "charge": -0.9, "hydrogen_bonds_accepted": 0, "angle_from_the_leaving_atom": 81}, {"atoms": "Ge2–F6", "group": "F", "length_ang": 1.774, "bond_order": 0.6, "charge": -0.59, "hydrogen_bonds_accepted": 0, "angle_from_the_leaving_atom": 133}]}, {"point": "saddle 3", "what": "Between the two ends of its descents, H12 moves from O4 to O8 and H15 moves from O8 to H5.", "unstable_mode_per_cm": "1071i", "that_mode_mostly_changes": ["H5–H15", "O8–H15"], "free_energy_at_25_C_kJ_per_mol": {"ωB97M-V": 149.1, "PBE0-D3(BJ)": 135.2, "r²SCAN-D4": 121.1, "LC-ωPBE-D3(BJ)": 156.0, "CCSD(T)": 160.1, "ωB97M-V in C-PCM": 126.8}, "energy_without_thermal_terms_by_ωB97M-V_kJ_per_mol": 95.4, "centre": "Ge2", "centre's_charge": 1.82, "centre's_neighbours": [{"atoms": "Ge2–H5", "group": "H, which leaves", "length_ang": 4.333, "bond_order": 0, "charge": -0.48}, {"atoms": "Ge2–O1", "group": "OH", "length_ang": 1.762, "bond_order": 0.81, "charge": -0.9, "hydrogen_bonds_accepted": 0, "angle_from_the_leaving_atom": 90}, {"atoms": "Ge2–O3", "group": "OH", "length_ang": 1.761, "bond_order": 0.81, "charge": -0.9, "hydrogen_bonds_accepted": 0, "angle_from_the_leaving_atom": 74}, {"atoms": "Ge2–O4", "group": "OH", "length_ang": 1.757, "bond_order": 0.82, "charge": -0.91, "hydrogen_bonds_accepted": 0, "angle_from_the_leaving_atom": 66}, {"atoms": "Ge2–F6", "group": "F", "length_ang": 1.765, "bond_order": 0.61, "charge": -0.59, "hydrogen_bonds_accepted": 0, "angle_from_the_leaving_atom": 164}], "other_changing_bonds": [{"atoms": "H5–H15", "length_ang": 1.101, "bond_order": 0.44}, {"atoms": "O8–H15", "length_ang": 1.16, "bond_order": 0.47}]}, {"point": "the products' complex", "molecules": "GeH₄O₄F⁻ + H₂ + 2 H₂O", "free_energy_at_25_C_kJ_per_mol": {"ωB97M-V": -3.5, "PBE0-D3(BJ)": 8.6, "r²SCAN-D4": -12.4, "LC-ωPBE-D3(BJ)": 7.4, "CCSD(T)": 7.8, "ωB97M-V in C-PCM": -19.1}, "energy_without_thermal_terms_by_ωB97M-V_kJ_per_mol": -54.1, "centre": "Ge2", "centre's_charge": 1.75, "centre's_neighbours": [{"atoms": "Ge2–H5", "group": "H₂, which leaves", "length_ang": 3.961, "bond_order": 0, "charge": 0.0}, {"atoms": "Ge2–O1", "group": "OH", "length_ang": 1.82, "bond_order": 0.68, "charge": -0.86, "hydrogen_bonds_accepted": 1}, {"atoms": "Ge2–O3", "group": "OH", "length_ang": 1.86, "bond_order": 0.6, "charge": -0.88, "hydrogen_bonds_accepted": 1}, {"atoms": "Ge2–O4", "group": "OH", "length_ang": 1.81, "bond_order": 0.71, "charge": -0.9, "hydrogen_bonds_accepted": 0}, {"atoms": "Ge2–F6", "group": "F", "length_ang": 1.907, "bond_order": 0.45, "charge": -0.67, "hydrogen_bonds_accepted": 0}, {"atoms": "Ge2–O7", "group": "OH", "length_ang": 1.807, "bond_order": 0.71, "charge": -0.9, "hydrogen_bonds_accepted": 0}], "imaginary_modes_counted_as_real_per_cm": ["30i"]}], "barrier": {"at_25_C_kJ_per_mol": {"ωB97M-V": 149.1, "PBE0-D3(BJ)": 136.0, "r²SCAN-D4": 124.0, "LC-ωPBE-D3(BJ)": 156.6, "CCSD(T)": 160.1, "ωB97M-V in C-PCM": 130.8}, "range_over_the_methods_kJ_per_mol": 36.1, "that_range_as_percent_of_ωB97M-V's_barrier": 24, "by_ωB97M-V_it_runs": "from the separate reactants to saddle 3", "its_parts_by_ωB97M-V_kJ_per_mol": {"energy_in_a_vacuum": -2.4, "the_continuum": 97.8, "zero_point_energy": -6.0, "thermal_enthalpy": -6.1, "minus_T_times_entropy": 65.9}, "the_same_rise_by_the_structures'_B3LYP-D4_kJ_per_mol": 153.4, "the_same_rise_in_repeats_kJ_per_mol": {"ωB97M-V/def2-QZVPPD": 150.7, "ωB97M-V by Psi4": 149.1}}, "rates": [{"celsius": 25, "barrier_by_ωB97M-V_kJ_per_mol": 149.1, "log10_of_the_rate_per_second_with_1_mol_per_L_of_etchant": {"ωB97M-V": -13.3, "PBE0-D3(BJ)": -11.0, "r²SCAN-D4": -8.9, "LC-ωPBE-D3(BJ)": -14.6, "CCSD(T)": -15.3, "ωB97M-V in C-PCM": -10.1}, "log10_of_the_dilute_rate_constant_from_the_separate_reactants_by_ωB97M-V_L_per_mol_s": -13.3}, {"celsius": 80, "barrier_by_ωB97M-V_kJ_per_mol": 160.9, "log10_of_the_rate_per_second_with_1_mol_per_L_of_etchant": {"ωB97M-V": -10.9, "PBE0-D3(BJ)": -8.9, "r²SCAN-D4": -7.1, "LC-ωPBE-D3(BJ)": -12.0, "CCSD(T)": -12.6, "ωB97M-V in C-PCM": -8.1}}], "another_path": {"mechanism": "associative: the centre takes a new group, and the bond breaks afterwards", "points": ["the reactants' complex", "saddle 1", "intermediate 1", {"point": "saddle 4", "what": "Between the two ends of its descents, Ge2–H5 breaks, H10 moves from O1 to O8 and H15 moves from O8 to H5.", "unstable_mode_per_cm": "571i", "that_mode_mostly_changes": ["O8–H15", "Ge2–H5"], "free_energy_at_25_C_kJ_per_mol": {"ωB97M-V": 160.3, "PBE0-D3(BJ)": 148.6, "r²SCAN-D4": 129.3, "LC-ωPBE-D3(BJ)": 167.3, "CCSD(T)": 171.8, "ωB97M-V in C-PCM": 141.9}, "energy_without_thermal_terms_by_ωB97M-V_kJ_per_mol": 89.8, "centre": "Ge2", "centre's_charge": 1.72, "centre's_neighbours": [{"atoms": "Ge2–H5", "group": "H₂, which leaves", "length_ang": 2.093, "bond_order": 0.19, "charge": -0.21}, {"atoms": "Ge2–O1", "group": "OH", "length_ang": 1.772, "bond_order": 0.8, "charge": -0.91, "hydrogen_bonds_accepted": 0, "angle_from_the_leaving_atom": 88}, {"atoms": "Ge2–O3", "group": "OH", "length_ang": 1.774, "bond_order": 0.78, "charge": -0.9, "hydrogen_bonds_accepted": 0, "angle_from_the_leaving_atom": 86}, {"atoms": "Ge2–O4", "group": "OH", "length_ang": 1.793, "bond_order": 0.74, "charge": -0.88, "hydrogen_bonds_accepted": 0, "angle_from_the_leaving_atom": 82}, {"atoms": "Ge2–F6", "group": "F", "length_ang": 1.801, "bond_order": 0.55, "charge": -0.62, "hydrogen_bonds_accepted": 0, "angle_from_the_leaving_atom": 174}], "other_changing_bonds": [{"atoms": "H5–H15", "length_ang": 0.911, "bond_order": 0.6}, {"atoms": "O8–H15", "length_ang": 1.42, "bond_order": 0.27}]}, "the products' complex"], "barrier_at_25_C_kJ_per_mol": {"ωB97M-V": 160.3, "PBE0-D3(BJ)": 148.6, "r²SCAN-D4": 129.3, "LC-ωPBE-D3(BJ)": 167.3, "CCSD(T)": 171.8, "ωB97M-V in C-PCM": 141.9}}, "net_reaction": {"about": "That bond's reaction with the neutral reagent, between separate molecules in the continuum with no explicit water, each at 1 mol/L but for water, which is pure. Against eight measured equilibria, ωB97M-V's net reactions are 28 kJ/mol (109%) too favourable for the four in which HF replaces a borate's OH, and 6 (47%) off on average for the rest. Against the NBS tables (Wagman et al., J. Phys. Chem. Ref. Data 11, Suppl. 2, 1982), ωB97M-V in SMD hydrates a lone HF 14 kJ/mol (43%) too weakly, and a water 4 kJ/mol (16%) too strongly, which by itself makes the side with HF too high.", "smiles": "F + [OH][GeH]([OH])[OH] >> [H][H] + [OH][Ge]([OH])([OH])[F]", "free_energy_at_25_C_kJ_per_mol": {"ωB97M-V": -36.8, "PBE0-D3(BJ)": -30.9, "r²SCAN-D4": -46.0, "LC-ωPBE-D3(BJ)": -34.2, "CCSD(T)": -32.6, "ωB97M-V in C-PCM": -42.1}, "energy_without_thermal_terms_by_ωB97M-V_kJ_per_mol": -30.7}, "other_saddles_or_held_points": {"about": "These are the structures' own B3LYP-D4 energies, with no thermal terms, above the reactants' complex. None is on the paths above.", "list": [{"between": ["the reactants' complex", "an adduct"], "is_a_saddle": true, "energy_kJ_per_mol": 58.3, "changing_bonds_ang": ["Ge–O 2.62"]}, {"between": ["the reactants' complex", "an adduct"], "is_a_saddle": true, "energy_kJ_per_mol": 74.3, "changing_bonds_ang": ["Ge–O 2.05", "F–H 1.19", "O–H 1.30", "O–H 1.16", "O–H 1.13"]}, {"between": ["the reactants' complex", "a side reaction's product"], "is_a_saddle": true, "energy_kJ_per_mol": 113.9, "changing_bonds_ang": ["Ge–O 1.97", "Ge–F 2.72"]}, {"between": ["intermediate 1", "an adduct"], "is_a_saddle": true, "energy_kJ_per_mol": 133.0, "changing_bonds_ang": ["Ge–F 2.71", "Ge–O 2.00"]}, {"between": ["the products' complex", "an adduct"], "is_a_saddle": true, "energy_kJ_per_mol": 178.5, "changing_bonds_ang": ["Ge–H 1.74", "H–H 1.02", "O–H 1.20", "O–H 1.03", "O–H 1.52"]}, {"between": ["the products' complex", "an adduct"], "is_a_saddle": true, "energy_kJ_per_mol": 183.2, "changing_bonds_ang": ["Ge–H 1.74", "Ge–F 1.97", "H–H 1.00", "O–H 1.23", "O–H 1.02", "O–H 1.56"]}]}, "starts_in_the_search": 8589, "series": ["Ge–H, with OH or SiH₃ on the centre, in which what changes is the number of SiH₃ groups on the centre", "Ge–H, with OH or GeH₃ on the centre, in which what changes is the number of GeH₃ groups on the centre", "Ge(OH)₃–H with each etchant"], "structures_ang": {"the separate cluster": ["O 0.919 1.041 0.982", "Ge -0.116 0.253 -0.247", "O 0.685 -1.227 -0.869", "O -1.485 -0.182 0.819", "H 1.737 1.402 0.603", "H -0.473 1.106 -1.458", "H 0.963 -1.829 -0.159", "H -2.231 -0.564 0.329"], "the reactants' complex": ["O 0.054 2.122 -0.408", "Ge 0.050 1.808 1.360", "O 1.413 0.722 1.776", "O -1.492 1.032 1.817", "H 0.230 3.129 2.093", "F -1.723 -1.191 0.515", "O -0.941 -0.124 -1.668", "O 0.820 -1.786 0.862", "O 1.480 -1.395 -1.866", "H -0.306 1.354 -0.918", "H 1.246 -0.207 1.462", "H -1.622 0.160 1.337", "H -1.646 -0.058 -2.328", "H -1.339 -0.574 -0.860", "H 1.155 -1.738 -0.060", "H -0.158 -1.635 0.764", "H 0.621 -0.913 -1.929", "H 2.158 -0.707 -1.949"], "saddle 1": ["O -3.034 1.782 0.977", "Ge -1.744 0.748 0.223", "O -2.460 -0.882 0.502", "O -0.376 1.065 1.332", "H -1.661 1.290 -1.196", "F -0.256 -0.898 -0.936", "O 1.499 -2.061 0.567", "O 1.407 0.696 -2.109", "O 2.284 0.637 0.545", "H -3.201 1.550 1.904", "H -1.856 -1.498 0.047", "H 0.525 0.881 0.976", "H 1.069 -2.299 1.401", "H 0.772 -1.670 0.002", "H 1.944 0.192 -2.738", "H 0.744 0.044 -1.742", "H 2.146 0.754 -0.422", "H 2.198 -0.335 0.666"], "intermediate 1": ["O -1.363 -0.971 0.453", "Ge -0.926 0.537 1.380", "O -0.514 2.025 0.401", "O 0.878 -0.043 1.353", "H -1.069 0.634 2.905", "F -2.791 1.058 1.201", "O 0.346 1.395 -2.194", "O 2.393 -1.425 -0.368", "O 0.059 -1.399 -1.888", "H -2.318 -0.956 0.283", "H -1.328 2.539 0.269", "H 0.947 -1.532 -1.485", "H 1.426 0.541 1.899", "H 0.069 1.655 -1.287", "H 0.254 0.416 -2.187", "H 1.853 -0.922 0.305", "H 2.600 -2.270 0.057", "H -0.517 -1.283 -1.096"], "saddle 2": ["O 1.210 -1.194 -1.509", "Ge 0.119 0.165 -1.783", "O -1.618 -0.133 -1.671", "O 0.700 1.785 -1.388", "H -0.109 0.021 1.052", "F 0.253 0.256 -3.554", "O -2.513 0.244 0.864", "O 1.227 2.029 1.260", "O 1.133 -2.054 1.057", "H 1.189 -1.564 -0.585", "H -2.000 -0.007 -0.762", "H 0.944 1.913 -0.432", "H -1.526 0.151 1.075", "H -2.922 -0.555 1.233", "H 2.135 1.767 1.480", "H 0.693 1.169 1.302", "H 0.505 -2.783 1.182", "H 0.580 -1.212 1.178"], "intermediate 2": ["O 1.561 1.119 -0.189", "Ge 0.997 0.614 1.390", "O -0.266 1.613 2.108", "O 0.618 -1.101 1.555", "H 0.834 -0.248 -1.951", "F 2.342 0.926 2.505", "O -1.585 -0.339 -1.282", "O 1.385 -2.343 -0.713", "O -2.306 1.707 0.359", "H 1.229 0.499 -0.977", "H -2.296 2.521 -0.167", "H 0.911 -1.624 0.756", "H -0.618 -0.297 -1.555", "H -1.651 -1.155 -0.762", "H 1.174 -1.541 -1.285", "H 0.764 -3.027 -1.007", "H -2.047 0.986 -0.273", "H -1.046 1.691 1.488"], "saddle 3": ["O -0.659 2.071 -0.402", "Ge -0.211 1.517 1.209", "O -1.538 0.700 2.029", "O 1.357 0.731 1.317", "H -0.181 -2.576 -0.211", "F -0.023 2.967 2.198", "O 0.838 0.858 -2.265", "O 1.492 -1.095 -0.553", "O -2.229 -1.497 0.674", "H -0.081 1.673 -1.116", "H -2.756 -1.270 -0.108", "H 1.460 0.000 0.623", "H 1.638 1.355 -2.494", "H 1.155 0.093 -1.707", "H 0.642 -1.866 -0.380", "H 2.309 -1.611 -0.640", "H -1.397 -1.929 0.303", "H -1.817 -0.121 1.525"], "the products' complex": ["O -1.130 0.414 0.954", "Ge -0.959 -0.380 -0.675", "O 0.803 -0.878 -0.349", "O -1.504 -2.098 -0.844", "H 0.525 -2.256 2.483", "F -2.739 0.180 -1.069", "O -0.389 0.573 -2.100", "O 0.782 2.437 1.334", "O 2.661 1.069 -0.268", "H -2.029 0.770 1.041", "H 0.871 -1.419 0.452", "H -2.458 -2.114 -1.019", "H 1.994 0.333 -0.340", "H -1.152 0.989 -2.528", "H 0.075 1.760 1.243", "H 0.414 -2.886 2.069", "H 1.508 2.075 0.780", "H 2.730 1.430 -1.164"], "saddle 4": ["O 1.443 1.666 0.739", "Ge 0.920 0.338 1.791", "O -0.810 0.055 2.058", "O 2.079 -0.962 2.217", "H 0.694 -0.849 0.081", "F 1.188 1.209 3.344", "O -1.690 0.538 -2.220", "O 0.845 0.736 -1.615", "O -2.349 -0.863 0.018", "H 1.295 1.423 -0.231", "H -2.138 -1.792 -0.162", "H 2.145 -1.618 1.505", "H -0.690 0.613 -2.086", "H -1.804 0.023 -3.032", "H 0.758 -0.279 -0.627", "H 1.544 0.449 -2.222", "H -2.131 -0.386 -0.827", "H -1.300 -0.300 1.268"]}, "run_times": ["search by a learned potential (OrbMol-v2) plus a model of solvation, 2 runs (10 to 18 atoms): 170 to 1,243 s each on 16 vCPUs (AMD EPYC, Intel Xeon).", "convergence of saddles, with the descents to their ends, by B3LYP-D4 in C-PCM water, in PySCF, 11 runs (18 atoms): 69 to 657 s each on 8 vCPUs (AMD EPYC, Intel Xeon).", "relaxation of the lowest candidates by B3LYP-D4 in C-PCM water, in PySCF, 4 runs (18 atoms): 175 to 343 s each on 8 vCPUs (AMD EPYC).", "vibrations by B3LYP-D4 in C-PCM water, in PySCF, 8 runs (18 atoms): 201 to 333 s each on 16 vCPUs (AMD EPYC).", "def2-TZVPD single points in PySCF, in four functionals in SMD water, and in ωB97M-V also in C-PCM and a vacuum, 14 runs (2 to 18 atoms): 5 to 435 s each on 4 vCPUs (AMD EPYC, Intel Xeon).", "search by a learned potential (OrbMol-v2) plus a model of solvation, 4 runs (2 to 8 atoms): 11 to 183 s each on 4 vCPUs (AMD EPYC).", "relaxation of the lowest candidates by B3LYP-D4 in C-PCM water, in PySCF, 5 runs (2 to 10 atoms): 12 to 149 s each on 4 vCPUs (AMD EPYC, Intel Xeon).", "vibrations by B3LYP-D4 in C-PCM water, in PySCF, 5 runs (2 to 10 atoms): 4 to 103 s each on 4 vCPUs (AMD EPYC, Intel Xeon).", "ωB97M-V/def2-QZVPPD single point in SMD water, in PySCF, 8 runs (18 atoms): 127 to 202 s each on 8 vCPUs (AMD EPYC).", "ωB97M-V/def2-QZVPPD single point in SMD water, in PySCF, 2 runs (8 to 10 atoms): 41 to 50 s each on 4 vCPUs (AMD EPYC)."]}